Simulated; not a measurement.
{"conductor": "Cu (fcc)", "boundary": "Σ27 (115)[1-10] symmetric tilt boundary", "disorientation_deg": 31.6, "guest": "P", "series": ["The resistance that guests add to the Σ27 (115)[1-10] symmetric tilt boundary of Cu (fcc)", "The resistance that P adds to conductors' grain boundaries"], "method": "Landauer transmission at zero bias between two semi-infinite perfect crystals, from plane-wave PAW DFT in our DFT code, in r²SCAN, PBEsol and LAK (the meta-GGA of Lebeda, Aschebrock and Kümmel), all on one structure. The junction's potential comes from a slab of 162 atoms, with about 15 Å or more of each crystal, k-points that span 38 Å or more, a Gaussian smearing of 0.1 eV and no search for lower electronic states. Each crystal's potential comes from a bulk run of its own. The plane waves fade out smoothly around 450 eV in r²SCAN, 360 eV in PBEsol and 570 eV in LAK. The conductance per area, G, is averaged over the electrons' energies at 300 K, with the atoms at rest, and is summed over 616 inequivalent k-points in r²SCAN, which the program refined. With G₁ and G₂ the perfect crystals' ballistic conductances, the specific resistance is 1/G − (1/G₁ + 1/G₂)/2, a formula that takes the arriving electrons' directions to be randomised. 1 fΩ m² is 10⁻¹⁵ Ω m². Those sizes and methods are of the cell with 3.01 guests per nm². The clean boundary has the same cutoffs, in its own repeat.", "structure_found_by": "The clean boundary is flat, ordered and at 0 K. 4,129 trials on interatomic potentials, ranked by the learned potential PET-MAD, proposed its forms. r²SCAN relaxed the best in a periodic bicrystal, whose boundaries are about 12 Å apart, and this is the lowest that ended soundly, or the simplest that ties with it. It was then set between two perfect crystals at r²SCAN's lattice, which were held at the offset of that bicrystal's grains, and r²SCAN relaxed the 26 Å between them again, in a slab with about 7 Å or more of each. At 1.0 guests per nm², a learned potential proposed the guest's sites, r²SCAN relaxed 8 of them, and the lowest sound one was taken. Each denser cell starts from that site in a smaller repeat, with no new search, so it needn't be the lowest form at its coverage, and whether it would form wasn't calculated. Every cell was relaxed as a bicrystal with guests at one of its two boundaries, whose grains could part and slide, and then between perfect crystals as the clean one was. The guests are an ordered array, and not a random one. The dilute guest had no moment over 0.1 μB, so no cell has spin.", "tests": "On 15 ordered grain boundaries in 11 conductors, 25 Å of each crystal in the slab changed the resistance by at most 0.5%. Relaxing a region about 10 Å thicker around each of those boundaries changed its resistance by at most 2%. As a second code, SIESTA with TBtrans repeated 200 of our smaller ordered boundaries in PBEsol, on the same structures and by the same formula. Of those, 95 had a guest, and 183 were drawn at random. It gave no result on 2 more. Our DFT code's whole resistance differed from SIESTA's by a median 1.3%, and by at most 20%. In seven null tests, in which the guest was the host's own atom in a shaken supercell, the resistance came within 1.5% of the clean boundary's, and our margin for a real change is twice that. Without the refined run, what the guests add in the main method moved by a median 0.2% of the clean boundary's resistance, and by at most 3%, in 51 cells of 19 cases. A null test at copper's coherent twin was then 3.6% off, so without that run the margin is 7% at a boundary that reflects under a tenth.", "lab_check": "We found no usable measurement of what a known amount of an impurity adds to a boundary's resistance. On elemental metals' clean boundaries this method missed its lab check, as in earlier studies, since real polycrystals resisted up to several times as much.", "doubts": ["Some of these results are doubtful; see the notes after them."], "the_dilute_site": {"about": "In r²SCAN, PBEsol and RPBE, on r²SCAN's structures, scaled to each method's lattice, at a fixed length and at 0 K. A negative energy favours the boundary over the guest's lowest site in the bulk. In 20 tests, twice the area moved such an energy by about 0.04 eV on average (3 to 6% of the mean size), and by 0.2 eV at most. The lab check above isn't of these energies.", "sort": "in place of Cu", "distance_from_the_boundary's_plane_A": 1.36, "segregation_energy_eV": {"r²SCAN": -0.28, "PBEsol": -0.28, "RPBE": -0.23}}, "by_coverage": [{"guests_per_nm2": 1.0, "guests'_spacing_along_their_rows_and_between_those_A": [7.6, 13.2], "doubts": ["Some of these results are doubtful; see the notes after them."], "results": {"r²SCAN": {"specific_resistance_fOhm_m2": 0.212, "conductance_per_fOhm_m2": 0.9108, "perfect_crystal's_ballistic_conductance_per_fOhm_m2": 1.13, "percent_of_channels_reflected": 19.3, "program's_estimate_of_the_k_sum's_error_in_the_conductance_percent": 0.6}, "PBEsol": {"specific_resistance_fOhm_m2": 0.206, "conductance_per_fOhm_m2": 0.9181, "perfect_crystal's_ballistic_conductance_per_fOhm_m2": 1.13, "percent_of_channels_reflected": 18.9, "program's_estimate_of_the_k_sum's_error_in_the_conductance_percent": 0.6}, "LAK": {"specific_resistance_fOhm_m2": 0.221, "conductance_per_fOhm_m2": 0.9015, "perfect_crystal's_ballistic_conductance_per_fOhm_m2": 1.13, "percent_of_channels_reflected": 19.9, "program's_estimate_of_the_k_sum's_error_in_the_conductance_percent": 0.7}}, "clean_boundary's_specific_resistance_fOhm_m2": {"r²SCAN": 0.121, "PBEsol": 0.122, "LAK": 0.124}, "added_resistance_fOhm_m2": {"r²SCAN": 0.091, "PBEsol": 0.085, "LAK": 0.097}, "added_as_percent_of_the_clean": {"r²SCAN": 75, "PBEsol": 70, "LAK": 78}, "agreement": "All 3 methods with a value have it raise the resistance, by 70% to 78%.", "in_r²SCAN": {"guest's_neighbours_within_1.25_times_its_shortest_bonds_A": {"Cu": [2.43, 2.43, 2.43, 2.46, 2.46, 2.5, 2.53, 2.54, 2.54, 2.57, 2.57]}, "widening_over_the_clean_boundary_A": -0.01, "grains'_slide_from_the_start_A": 0.01, "largest_change_in_a_distance_under_3.5_A_from_the_start_A": 0.01, "guest's_Bader_charge_e": -0.56}, "notes_on_the_results": {"doubts": ["In r²SCAN and PBEsol and LAK this cell or the clean one lacks the second, refined self-consistent run, so their difference is less sure.", "An atom moved by 0.5 Å in the last relaxation, so this form differs from the bicrystal's."]}}, {"guests_per_nm2": 3.01, "guests'_spacing_along_their_rows_and_between_those_A": [2.5, 13.1], "doubts": ["Some of these results are doubtful; see the notes after them."], "results": {"r²SCAN": {"specific_resistance_fOhm_m2": 0.358, "conductance_per_fOhm_m2": 0.805, "perfect_crystal's_ballistic_conductance_per_fOhm_m2": 1.13, "percent_of_channels_reflected": 28.8, "program's_estimate_of_the_k_sum's_error_in_the_conductance_percent": 0.6}, "PBEsol": {"specific_resistance_fOhm_m2": 0.343, "conductance_per_fOhm_m2": 0.816, "perfect_crystal's_ballistic_conductance_per_fOhm_m2": 1.13, "percent_of_channels_reflected": 28.0, "program's_estimate_of_the_k_sum's_error_in_the_conductance_percent": 0.6}, "LAK": {"specific_resistance_fOhm_m2": 0.377, "conductance_per_fOhm_m2": 0.7909, "perfect_crystal's_ballistic_conductance_per_fOhm_m2": 1.13, "percent_of_channels_reflected": 29.8, "program's_estimate_of_the_k_sum's_error_in_the_conductance_percent": 0.5}}, "clean_boundary's_specific_resistance_fOhm_m2": {"r²SCAN": 0.121, "PBEsol": 0.122, "LAK": 0.124}, "added_resistance_fOhm_m2": {"r²SCAN": 0.236, "PBEsol": 0.221, "LAK": 0.253}, "added_as_percent_of_the_clean": {"r²SCAN": 194, "PBEsol": 182, "LAK": 204}, "agreement": "All 3 methods with a value have it raise the resistance, by 182% to 204%.", "in_r²SCAN": {"guest's_neighbours_within_1.25_times_its_shortest_bonds_A": {"Cu": [2.4, 2.42, 2.42, 2.44, 2.44, 2.5, 2.61, 2.61, 2.62], "P": [2.53, 2.53]}, "widening_over_the_clean_boundary_A": 0.0, "grains'_slide_from_the_start_A": 0.03, "largest_change_in_a_distance_under_3.5_A_from_the_start_A": 0.09, "guest's_Bader_charge_e": -0.43}, "notes_on_the_results": {"doubts": ["In r²SCAN and PBEsol and LAK this cell or the clean one lacks the second, refined self-consistent run, so their difference is less sure.", "An atom moved by 0.5 Å in the last relaxation, so this form differs from the bicrystal's."]}}], "the_boundary": {"about": "In r²SCAN, for the clean boundary in the periodic bicrystal. A bond joins atoms within 3.05 Å. An atom is disturbed if its neighbours lie, as a root mean square, over a tenth of the shortest bond from their places in either grain. The grains are distorted even in their middles, so the bicrystal's two boundaries interact. ", "lattice_constants_A": [3.576, 3.576, 3.576], "energy_J_m2": 0.767, "excess_volume_A3_per_A2": 0.1, "repeat's_area_A2": 33.2, "the_boundary's_plane_is": "a glide plane", "disturbed_atoms_per_nm2": 72.3, "net_bonds_missing_per_nm2": 6.0, "shortest_distances_A": {"bicrystal": {"Cu–Cu": 2.41}, "bulk": {"Cu–Cu": 2.53}}}, "structure_at_3.01_guests_per_nm2": {"guest's_place_among_the_atoms_between_counted_from_0": 32, "repeat_in_the_plane_A": [[2.5284, 0.0, 0.0], [0.0, 13.1378, 0.0]], "lower_crystal": {"fills_the_heights_below_A": -0.292, "vectors_A": [[-2.5284, 0.0, 0.0], [1.2642, -6.5689, 0.0], [0.0, 2.4329, 0.6881]], "atoms_A": [["Cu", 1.262, 9.869, 6.245]]}, "atoms_between_A": [["Cu", 1.262, 1.094, 0.038], ["Cu", -0.002, 7.673, 0.049], ["Cu", 1.262, 3.522, 0.724], ["Cu", -0.002, 10.099, 0.74], ["Cu", 1.262, 5.954, 1.412], ["Cu", -0.002, 12.52, 1.423], ["Cu", 1.262, 8.388, 2.113], ["Cu", -0.002, 1.803, 2.09], ["Cu", 1.262, 10.817, 2.809], ["Cu", -0.002, 4.226, 2.77], ["Cu", 1.262, 0.097, 3.482], ["Cu", -0.002, 6.66, 3.459], ["Cu", 1.262, 2.502, 4.145], ["Cu", -0.002, 9.111, 4.175], ["Cu", 1.262, 4.923, 4.811], ["Cu", -0.002, 11.545, 4.88], ["Cu", 1.262, 7.383, 5.491], ["Cu", -0.002, 0.789, 5.56], ["Cu", -0.003, 3.188, 6.197], ["Cu", 1.262, 9.855, 6.231], ["Cu", -0.002, 5.651, 6.826], ["Cu", 1.262, 12.233, 7.003], ["Cu", -0.002, 8.13, 7.504], ["Cu", 1.262, 1.465, 7.64], ["Cu", 1.262, 3.937, 8.198], ["Cu", -0.002, 10.524, 8.364], ["Cu", 1.262, 6.415, 8.808], ["Cu", 1.262, 8.744, 9.581], ["Cu", -0.002, 12.884, 9.172], ["Cu", -0.002, 2.262, 9.628], ["Cu", -0.003, 4.771, 10.165], ["Cu", 1.262, 10.999, 10.549], ["P", 1.262, 6.816, 11.172], ["Cu", 1.262, 0.7, 11.157], ["Cu", -0.002, 8.819, 11.751], ["Cu", 1.262, 3.175, 11.559], ["Cu", -0.002, 12.095, 12.358], ["Cu", -0.002, 5.336, 12.617], ["Cu", 1.262, 10.134, 13.343], ["Cu", -0.002, 2.919, 13.579], ["Cu", 1.262, 7.413, 13.721], ["Cu", 1.262, 0.692, 13.726], ["Cu", 1.262, 4.856, 14.688], ["Cu", -0.002, 11.723, 14.754], ["Cu", -0.002, 9.079, 15.224], ["Cu", -0.002, 6.656, 15.875], ["Cu", 1.262, 2.444, 15.577], ["Cu", 1.262, 13.243, 16.186], ["Cu", -0.002, 4.22, 16.768], ["Cu", 1.262, 10.743, 16.691], ["Cu", 1.262, 8.32, 17.313], ["Cu", -0.002, 1.746, 17.574], ["Cu", 1.262, 5.931, 18.026], ["Cu", -0.002, 12.4, 18.153], ["Cu", 1.262, 3.471, 18.816], ["Cu", -0.002, 9.977, 18.753], ["Cu", -0.002, 7.578, 19.42], ["Cu", 1.262, 0.957, 19.543], ["Cu", -0.002, 5.157, 20.118], ["Cu", 1.262, 11.648, 20.18], ["Cu", -0.002, 2.68, 20.843], ["Cu", 1.262, 9.233, 20.83], ["Cu", -0.002, 0.207, 21.555], ["Cu", 1.262, 6.812, 21.499], ["Cu", -0.002, 10.907, 22.223], ["Cu", 1.262, 4.372, 22.18], ["Cu", -0.002, 8.475, 22.89], ["Cu", 1.262, 1.913, 22.888], ["Cu", -0.002, 6.042, 23.562], ["Cu", 1.262, 12.601, 23.587], ["Cu", -0.002, 3.6, 24.239], ["Cu", 1.262, 10.154, 24.262], ["Cu", -0.002, 1.157, 24.942], ["Cu", 1.262, 7.717, 24.944]], "upper_crystal": {"fills_the_heights_above_A": 25.274, "vectors_A": [[2.5284, 0.0, 0.0], [-1.2642, 6.5689, 0.0], [0.0, -2.4329, 0.6881]], "atoms_A": [["Cu", -0.002, 9.896, 18.737]]}}, "notes_on_the_results": {"doubts": ["The bicrystal in which it was searched was distorted even in its grains' middles, so thicker grains may have another form."]}, "run_times": ["r²SCAN relaxation between two leads, in our DFT code (114 atoms): 21 s on one H200.", "r²SCAN relaxation of a bicrystal and its third vector, in our DFT code, 2 runs (216 atoms): 16 to 18 s each on one H100.", "r²SCAN relaxation between two leads, in our DFT code, in which at least one calculation stopped for want of memory: 575 s on 32 vCPUs (Intel Xeon 6975P-C).", "r²SCAN relaxation between two leads, in our DFT code (342 atoms): 66 s on one H100.", "r²SCAN transmission in our DFT code, 3 runs (162 to 486 atoms): 106 to 628 s each on one H100.", "PBEsol transmission in our DFT code, 3 runs (162 to 486 atoms): 123 to 580 s each on one H100.", "LAK transmission in our DFT code, 3 runs (162 to 486 atoms): 130 to 727 s each on one H100.", "r²SCAN relaxation of a bicrystal and its third vector, in our DFT code, 2 runs (72 atoms): 69 to 141 s each on 16 vCPUs (AMD EPYC 9755).", "r²SCAN relaxation between two leads, in our DFT code (114 atoms): 403 s on 32 vCPUs (AMD EPYC)."]}